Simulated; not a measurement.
{"formula": "AgPdSbTe3", "space_group": "Pnma", "property": "Mössbauer parameters", "of": {"nucleus": "121Sb"}, "method": {"name": "r²SCAN+rVV10", "program": "dft", "known_error": "In our tests its isomer shifts missed 16 measured ones by 0.5 mm/s on average, and its quadrupole couplings missed 83 measured ones of various elements, three of them Sb's, by 10% in the median."}, "notes": ["The parameters are for atoms at rest. Velocities are for the γ ray of 37.13 keV. The coupling is eQVzz, for the ground level's tabulated quadrupole moment Q of −543 mb (Stone, IAEA, INDC(NDS)-0833, 2021).", "The isomer shift is against InSb, from the density at the nucleus by a straight line that is fitted to the measured shifts of 16 sites. In our tests that line put InSb itself at +0.47 mm/s, and not at zero. How well it ranks similar crystals hasn't been tested.", "Spin–orbit coupling is left out, which can move the gradients at and beside Sb and Te. In our tests it moved some heavy elements' by next to nothing, and Bi's in Bi₂Se₃ by over half.", "The remaining notes are on the crystal's structure and ground state.", "r²SCAN+rVV10 puts Cu's and Ag's filled d levels too high, so such a compound's gap is typically 0.6 to 1.1 eV too narrow, and can close."], "structure": {"cell": {"a": 14.487, "b": 8.379, "c": 5.256}, "sites": [["Ag", "4c", 0.2379, 0.25, 0.4772], ["Pd", "4a", 0, 0, 0], ["Sb", "4c", 0.4212, 0.25, 0.1584], ["Te", "4c", 0.0616, 0.25, 0.7449], ["Te", "8d", 0.1553, 0.5225, 0.2589]], "relaxed_in": "r²SCAN+rVV10", "starting_structure": "a calculated one from the Open Quantum Materials Database"}, "values": {"sites": {"Sb": {"isomer_shift_mm_per_s": -4.25, "quadrupole_coupling_mm_per_s": -1.6, "Vzz_1e21_V_per_m2": 3.65, "asymmetry": 0.18, "Vzz_axis": "at 88° to its shortest bond (to Te)"}}}, "ground_state": {"method": "r²SCAN+rVV10", "program": "dft", "energy_above_hull_meV_per_atom": 64, "magnetic_order": "none"}, "notes_on_the_results": {"notes": ["By Löwdin's projections, Sb's valence shell holds 1.88 s and 2.97 p electrons, of which the p orbital along the axis of Vzz holds 0.97 electrons, and the two across it 1.00 each on average. These counts move charge from anions to cations, so they compare only between sites with like neighbours, and to about 0.03 electron. In our tests an imbalance of under 0.2 electron followed the gradient poorly. In a few test crystals an s electron was worth about −19 mm/s of shift, and a p electron +1.", "The remaining notes are on the crystal's structure and ground state.", "The crystal's relaxation began in space group P2_12_12_1 with 24 atoms in the primitive cell, and ended within 0.03 Å of the higher symmetry of space group Pnma."]}, "run_times": {"this_property": ["r²SCAN+rVV10 single point with electric field gradients, 2 runs (24 atoms): 2.2 min (144 k-points) and 2.3 min (288 k-points) on 16 vCPUs (Intel Xeon).", "r²SCAN+rVV10 single point (24 atoms, 144 k-points): 84 s on 16 vCPUs (Intel Xeon).", "Together these used 95 vCPU-minutes."]}}